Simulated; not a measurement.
{"formula": "Ba2Pd6AlGe", "space_group": "C2/m", "property": "orbital make-up of the electronic states", "method": {"name": "r²SCAN, with Löwdin's projections of the states", "program": "our DFT code", "known_error": "In our tests on 61 crystals, our DFT code and VASP agreed within 0.05 eV on a centre and 1 point on a share nine times in ten, but another choice of orbitals often changes a share by 10 to 60% of itself, and typically moves a centre by 0.1 eV, or by 0.3 for an early metal's d and 0.7 for a metal's p."}, "notes": ["Our DFT code projects the states on free atoms' orbitals, made orthogonal by Löwdin's method, and our own script averages over energy, so counts and shares are approximate.", "A shell's centre is the mean energy of the middle 80% of its filled states, over all its element's atoms, and its marks are the means around their 10% and 90% points. Its count includes its share of the bonds, so a formally empty shell has one too.", "Energies are from the Fermi level, and states are counted down to −12 eV, or −17 for Ba 5p, Al 3p, Ge 4s and Ge 4p. A shell may have gaps between its marks, so its centre is a mean and needn't be a level. Weight in a distant band can pull a mark far out, and the centre too.", "Densities of states are of both spins, and are converged to about 5%, except beside narrow peaks and in dips. Those at the Fermi level are averaged over about 0.1 eV, so beside a steep edge they take in its tail.", "The rest of the states lies in shells that aren't named, such as most elements' outer s, or in no orbital, as between the atoms. Most metals' empty p shells aren't projected on, so their neighbours' counts and shares take in part of that weight.", "The empty d shell of Ba is projected on for the shares, and not for the counts.", "The d shell of Ba is wide enough to take in part of the neighbours' states, so its weight at the Fermi level can be too high.", "These states are calculated without spin–orbit coupling, which would split Ba 5p."], "structure": {"cell": {"a": 12.306, "b": 5.777, "c": 8.098, "beta": 130.49}, "sites": [["Ba", "4i", 0.2527, 0, 0.806], ["Pd", "4i", 0.2485, 0, 0.3664], ["Pd", "8j", 0.0317, 0.2441, 0.287], ["Al", "2a", 0, 0, 0], ["Ge", "2d", 0, 0.5, 0.5]], "relaxed_in": "r²SCAN", "starting_structure": "a calculated one from the Alexandria database"}, "values": {"filled_shells": {"Ba 5p": {"electrons_per_atom": 6.0, "centre_eV": -13.51, "lower_mark_eV": -13.6, "upper_mark_eV": -13.0}, "Pd 4d": {"electrons_per_atom": 9.5, "centre_eV": -2.86, "lower_mark_eV": -4.4, "upper_mark_eV": -1.6}, "Al 3p": {"electrons_per_atom": 2.2, "centre_eV": -2.67, "lower_mark_eV": -5.3, "upper_mark_eV": -0.6}, "Ge 4s": {"electrons_per_atom": 1.4, "centre_eV": -9.19, "lower_mark_eV": -9.8, "upper_mark_eV": -3.9}, "Ge 4p": {"electrons_per_atom": 3.0, "centre_eV": -3.14, "lower_mark_eV": -5.5, "upper_mark_eV": -0.5}}, "states_at_the_fermi_level_per_eV_per_atom": 0.36, "mean_states_per_eV_per_atom_in_ranges_from_the_fermi_level": {"−1.5 to 0 eV": 0.47, "−0.3 to 0 eV": 0.26, "0 to 0.3 eV": 0.37, "0 to 1.5 eV": 0.41}, "shares_at_the_fermi_level_percent": {"Pd 4d": 31, "Ge 4p": 21, "Al 3p": 12, "Ba 5d": 12, "Ge 4s": 1, "the rest": 22}, "states_at_the_fermi_level_per_eV_per_atom_of_its_element": {"Ba 5d": 0.22, "Pd 4d": 0.19, "Al 3p": 0.45, "Ge 4s": 0.03, "Ge 4p": 0.77}}, "ground_state": {"method": "r²SCAN", "program": "our DFT code", "energy_above_hull_meV_per_atom": 73, "magnetic_order": "none"}, "notes_on_the_results": {"notes": ["Within 1.5 eV of the Fermi level the density of states, per eV and atom and averaged over about 0.1 eV, is highest (1.44) at the lower end of that range. Within 1.5 eV of the Fermi level it is lowest (0.21) at −0.25 eV."]}, "run_times": {"this_property": ["Our DFT code, r²SCAN single point with density of states, 2 runs (10 atoms, 7×7×7 k-mesh, 14×14×14 k-mesh for the density of states): 64 s each on 16 vCPUs (AMD EPYC).", "Of these, the runs added for the analysis of the shells (methods run: r²SCAN) used 17 vCPU-minutes.", "Of these, the runs added for the analysis of the Fermi level (methods run: r²SCAN) used 17 vCPU-minutes.", "A calculation may also rest on runs that weren't added for it."]}}